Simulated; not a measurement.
{"formula": "BaLaBiO4", "space_group": "Imma", "property": "spin–orbit splittings at the band edges", "method": {"name": "r²SCAN with spin–orbit coupling", "program": "dft", "known_error": "In our tests on 11 semiconductors with no atom heavier than tellurium, r²SCAN's split-off energies were typically 5% under the measured ones (in Carrier and Wei, arXiv:cond-mat/0403409), while its gaps are usually too narrow, and its spin splittings have had only one test against measurement (Sakano et al., arXiv:1205.3005)."}, "notes": ["The bands, and so the gap, were made self-consistent with spin–orbit coupling, with no atom moved.", "The crystal has an inversion, which with time reversal keeps every level twofold, so no band's spins are split.", "Coordinates of k are in the reciprocal axes of the conventional cell.", "The remaining notes are on the crystal's structure and ground state.", "With spin–orbit coupling a gap in r²SCAN is usually too narrow, so it needn't be nearer the real one than the gap without."], "values": {"r²SCAN_gap_without_the_coupling_eV": 2.41, "r²SCAN_gap_with_the_coupling_eV": 2.09, "valence_top_at": "near k = (0.49, 0, 0.51)", "conduction_bottom_at": "zone-boundary point k = (0, 0.5, 0.5)", "valence_spin_splitting_meV": 0, "valence_spin_splitting_coefficient_α_eV_Å": 0, "conduction_spin_splitting_meV": 0, "conduction_spin_splitting_coefficient_α_eV_Å": 0}, "structure": {"cell": {"a": 7.265, "b": 7.474, "c": 10.318}, "sites": [["Ba", "4e", 0, 0.25, 0.6239], ["La", "4a", 0, 0, 0], ["Bi", "4c", 0.25, 0.25, 0.25], ["O", "8h", 0, 0.035, 0.2354], ["O", "8i", 0.2142, 0.25, 0.018]], "relaxed_in": "r²SCAN", "starting_structure": "a calculated one from the Alexandria database"}, "ground_state": {"method": "r²SCAN", "program": "dft", "energy_above_hull_meV_per_atom": 111, "magnetic_order": "none"}, "notes_on_the_results": {"notes": ["Without the coupling, neither edge is a threefold level that lies clear of the other bands, so no split-off energy is given.", "The remaining notes are on the crystal's structure and ground state.", "Without spin–orbit coupling, a wide gap in r²SCAN of an oxide of Bi is typically within about 10% of the measured edge of absorption."]}, "run_times": {"this_property": ["r²SCAN+SOC single point with band energies (14 atoms, 45 k-points, with a search for the band edges over many further k-points): 27 s on 16 vCPUs (AMD EPYC)."]}}